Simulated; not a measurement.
{"formula": "Zn4MnSe5", "space_group": "P3m1", "property": "effective masses", "method": {"name": "r²SCAN without spin–orbit coupling or phonons, as the bare bands' conductivity masses, averaged over each edge's carriers at 300 K", "program": "The DFT code and BoltzTraP2 26.3.1", "known_error": "We have no test on magnets, whose masses depend strongly on the functional."}, "notes": ["A carrier's mass is the harmonic mean over directions.", "The distance to the next band is the least at one k-point, among the states within 0.1 eV of the edge.", "The masses are averaged over magnetic domains.", "The moments are held in their order, which a real crystal may have lost at 300 K. Another order, even of nearly the same energy, can halve or double a heavy mass.", "Values are capped at 50 mₑ. A heavier mass is only rough, and the interpolation's noise can make it far too light.", "The remaining notes are on the crystal's structure and ground state.", "A non-collinear magnetic order, of which none was calculated, may be lower.", "r²SCAN can choose the wrong magnetic order, or give one to a crystal that really has none."], "caution": "The crystal's structure or ground state is in some doubt; see the notes after the results.", "values": {"electron_mass_mₑ": 0.17, "electron_masses_by_direction_mₑ": {"in the ab plane": 0.16, "along c": 0.23}, "electron_density_of_states_mass_mₑ": 0.17, "effective_density_of_conduction_states_at_300_K_per_cm3": 1.7e+18, "distance_to_the_next_conduction_band_of_its_spin_eV": 0.2, "hole_mass_mₑ": 1.1, "hole_masses_by_direction_mₑ": {"in the ab plane": 0.72, "along c": "over 50"}, "hole_density_of_states_mass_mₑ": 1.6, "effective_density_of_valence_states_at_300_K_per_cm3": 5.2e+19, "distance_to_the_next_valence_band_of_its_spin_eV": 0.11}, "structure": {"cell": {"a": 4.018, "c": 33.198}, "sites": [["Zn", "1a", 0, 0, 0], ["Zn", "1a", 0, 0, 0.1973], ["Zn", "1a", 0, 0, 0.3947], ["Zn", "1a", 0, 0, 0.5921], ["Zn", "1a", 0, 0, 0.7961], ["Zn", "1b", "1/3", "2/3", 0.0986], ["Zn", "1b", "1/3", "2/3", 0.296], ["Zn", "1b", "1/3", "2/3", 0.4935], ["Mn", "1b", "1/3", "2/3", 0.6936], ["Mn", "1b", "1/3", "2/3", 0.8975], ["Se", "1a", 0, 0, 0.1232], ["Se", "1a", 0, 0, 0.3206], ["Se", "1a", 0, 0, 0.518], ["Se", "1a", 0, 0, 0.7221], ["Se", "1a", 0, 0, 0.926], ["Se", "1b", "1/3", "2/3", 0.0245], ["Se", "1b", "1/3", "2/3", 0.2219], ["Se", "1b", "1/3", "2/3", 0.4193], ["Se", "1b", "1/3", "2/3", 0.6172], ["Se", "1b", "1/3", "2/3", 0.8211]], "relaxed_in": "r²SCAN", "starting_structure": "a calculated one from the Alexandria database"}, "ground_state": {"method": "r²SCAN", "program": "dft", "energy_above_hull_meV_per_atom": 9, "magnetic_order": "antiferromagnetic"}, "notes_on_the_results": {"notes": ["Holes: 0.72 mₑ in the ab plane and 1600 along c, with a harmonic mean of 1.07. Their density-of-states mass, with all bands and valleys, is 1.62 mₑ. At the edge's own wavevector, the next band of its spin lies 0.14 eV lower. Among the states within 0.1 eV of the edge, that vertical distance falls to about 0.11 eV.", "The magnetic cell is twice as large as the crystal's primitive cell. That folds the bands, so the next band can be the same one, brought from another wavevector.", "The remaining notes are on the crystal's structure and ground state.", "In its magnetic order, a distortion shifts atoms by up to 0.01 Å, which is averaged out in the structure that is given.", "Without a U, the gap in r²SCAN of a compound with moments on an open d shell can be several times too narrow."]}, "run_times": {"this_property": ["r²SCAN single point with band energies, 9 runs (40 atoms, 48 k-points, spin-polarised): from 1.7 min (bands at 1 k-point) to 14 min (bands at 160 k-points) on 16 vCPUs (Intel Xeon), summing to 83 min.", "BoltzTraP2, band interpolation and Boltzmann transport (40 atoms, 18 bands, 475 irreducible k-points): 9 s on 4 vCPUs (Intel Xeon).", "Together these used 22 vCPU-hours."]}}